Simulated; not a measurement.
{"formula": "C28H18N6O10Zn2", "space_group": "P-1", "property": "band gap under pressure", "method": {"name": "r²SCAN+rVV10, from cells of slightly less and more volume with the shape and atoms relaxed, at 0 K", "program": "dft", "known_error": "In our tests of r²SCAN on nine mostly stiff crystals without moments, the gap's dE/d ln V was on average 1.0 eV from the measured one and its dE/dP 7 meV per GPa, though a soft crystal's error per GPa can be many times that."}, "notes": ["The remaining notes are on the crystal's structure and ground state.", "The gap in r²SCAN+rVV10 is typically 20 to 30% too narrow, by our tests."], "structure": {"cell": {"a": 7.357, "b": 9.666, "c": 10.228, "alpha": 93.74, "beta": 110.16, "gamma": 109.75}, "sites": [["Zn", "2i", 0.2459, 0.0434, 0.4441], ["C", "2i", 0.0186, 0.3659, 0.4578], ["C", "2i", 0.021, 0.2312, 0.7841], ["C", "2i", 0.041, 0.8412, 0.0344], ["C", "2i", 0.058, 0.2297, 0.4172], ["C", "2i", 0.162, 0.6397, 0.5213], ["C", "2i", 0.1766, 0.5051, 0.4784], ["C", "2i", 0.2172, 0.4205, 0.0108], ["C", "2i", 0.2394, 0.5446, 0.9484], ["C", "2i", 0.3269, 0.4314, 0.1549], ["C", "2i", 0.338, 0.7867, 0.5428], ["C", "2i", 0.3787, 0.6856, 0.0327], ["C", "2i", 0.4602, 0.5733, 0.2367], ["C", "2i", 0.4726, 0.0524, 0.9526], ["C", "2i", 0.4885, 0.7008, 0.1779], ["O", "2i", 0.046, 0.1952, 0.2955], ["O", "2i", 0.1236, 0.1648, 0.5196], ["O", "2i", 0.3173, 0.9077, 0.5745], ["O", "2i", 0.3937, 0.8008, 0.9642], ["O", "2i", 0.5021, 0.2202, 0.4723], ["N", "2i", 0.0747, 0.2775, 0.9245], ["N", "2i", 0.1197, 0.9068, 0.2571], ["N", "2i", 0.16, 0.9538, 0.1426], ["H", "2i", 0.0328, 0.8371, 0.9266], ["H", "2i", 0.0903, 0.2947, 0.7188], ["H", "2i", 0.1492, 0.5364, 0.837], ["H", "2i", 0.3152, 0.5103, 0.4604], ["H", "2i", 0.308, 0.3324, 0.2011], ["H", "2i", 0.3078, 0.037, 0.9224], ["H", "2i", 0.4036, 0.1909, 0.7548], ["H", "2i", 0.4525, 0.4125, 0.6507], ["H", "2i", 0.4991, 0.9677, 0.1435]], "relaxed_in": "r²SCAN+rVV10", "starting_structure": "a measured one from the Crystallography Open Database"}, "values": {"gap_slope_with_pressure_meV_per_GPa": -96.6, "gap_slope_with_log_volume_eV": 1.96, "least_direct_gap_slope_with_log_volume_eV": 1.96, "hydrostatic_bulk_modulus_GPa": 20.3}, "ground_state": {"method": "r²SCAN+rVV10", "program": "dft", "energy_above_hull_meV_per_atom": 250, "band_gap_eV": 2.5, "magnetic_order": "none"}, "notes_on_the_results": {"notes": ["With 2% less and more volume (steps of 0.02 in ln V), and the shape and atoms relaxed, the pressure changes by +0.43 and −0.38 GPa, which is a bulk modulus of 20.3 GPa. Each 1% of volume changes a by 0.53%, b by 0.11% and c by 0.30%, and the angles too.", "The r²SCAN+rVV10 gap changes by −40 meV when squeezed and by +39 meV when stretched, so dE/d ln V is 1.96 eV and dE/dP is −96.6 meV per GPa.", "The gap stays direct, so the least direct gap has nearly the same slope."]}, "run_times": {"this_property": ["r²SCAN+rVV10 relaxation in a fixed cell, 11 runs (64 atoms, 72 k-points): from 73 s (6 steps) to 2.4 min (10 steps) on 16 vCPUs (AMD EPYC), summing to 19 min.", "r²SCAN+rVV10 single point with band energies, 3 runs (64 atoms, 18 k-points, bands at 64 k-points): 25 to 26 s each on 16 vCPUs (AMD EPYC), summing to 76 s.", "Together these used 5.4 vCPU-hours."]}}